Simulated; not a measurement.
{"formula": "Cs2CdSn3Se8", "space_group": "P2_12_12_1", "property": "relaxed structure and ground state", "method": {"name": "PBEsol", "program": "dft", "in_general": "The crystal is relaxed with density functional theory in a plane-wave PAW code, using PBEsol, a GGA functional, with spin. DFT starts from a learned potential's guess (PET-MAD or PET-OMat) where that lies near the starting structure, and from the starting structure too where the guess goes far. A few collinear magnetic orders are tried wherever a moment survives, and the relaxation keeps the starting symmetry unless such an order lowers it. All this is at 0 K, for perfectly ordered crystals, without zero-point energy, spin–orbit coupling, a Hubbard U or long-range dispersion forces."}, "structure": {"cell": {"a": 7.938, "b": 12.633, "c": 18.443}, "sites": [["Cs", "4a", 0.2413, 0.19, 0.1583], ["Cs", "4a", 0.2508, 0.8785, 0.0498], ["Cd", "4a", 0.0185, 0.9971, 0.3462], ["Sn", "4a", 0.0079, 0.4797, 0.6529], ["Sn", "4a", 0.2329, 0.4248, 0.9837], ["Sn", "4a", 0.2387, 0.4419, 0.3224], ["Se", "4a", 0.0093, 0.1186, 0.9506], ["Se", "4a", 0.0162, 0.1095, 0.7382], ["Se", "4a", 0.0287, 0.8731, 0.2301], ["Se", "4a", 0.0366, 0.8669, 0.4586], ["Se", "4a", 0.2331, 0.6319, 0.1605], ["Se", "4a", 0.2346, 0.6246, 0.9548], ["Se", "4a", 0.2417, 0.8585, 0.8516], ["Se", "4a", 0.2419, 0.6414, 0.3521]], "relaxed_in": "PBEsol", "starting_structure": "a measured one from the Crystallography Open Database", "before_relaxation": {"space_group": "P2_12_12_1", "cell": {"a": 7.934, "b": 12.734, "c": 18.539}, "sites": [["Cs", "4a", 0.2448, 0.1832, 0.1571], ["Cs", "4a", 0.2498, 0.8736, 0.0512], ["Cd", "4a", 0.0209, 0.9972, 0.3468], ["Sn", "4a", 0.01, 0.4796, 0.6529], ["Sn", "4a", 0.2336, 0.427, 0.9847], ["Sn", "4a", 0.2373, 0.4468, 0.3217], ["Se", "4a", 0.0069, 0.115, 0.9499], ["Se", "4a", 0.0128, 0.1049, 0.7381], ["Se", "4a", 0.0255, 0.8781, 0.2302], ["Se", "4a", 0.0344, 0.8698, 0.4599], ["Se", "4a", 0.2333, 0.6292, 0.1587], ["Se", "4a", 0.2357, 0.6217, 0.9516], ["Se", "4a", 0.2375, 0.8613, 0.8516], ["Se", "4a", 0.241, 0.6423, 0.3559]]}}, "values": {"volume_Å3_per_atom": 33.03, "density_g_per_cm3": 4.91, "formation_energy_eV_per_atom": -0.634, "band_gap_eV": 1.07, "least_direct_gap_eV": 1.07, "magnetic_order": "none"}, "measured": ["Measured at an unlisted temperature: a = 7.934 Å, b = 12.734 Å and c = 18.539 Å (Morris et al., Chemistry of Materials, 2013; COD 4001813). The relaxed volume is 1.3% smaller. In the measured cell, the relaxed fractional coordinates put every atom within 0.10 Å of its measured place."], "notes_on_the_results": {"notes": ["Relaxed Cs₂CdSn₃Se₈: space group P2_12_12_1, 56 atoms in the primitive cell, 33.03 Å³ per atom, 4.91 g/cm³", "Neighbours: Cs1 has 11 Se at 3.62 to 4.54 Å, 2 Sn at 4.38 and 4.39 Å, 1 Cd at 4.39 Å and 1 Cs at 4.42 Å [1 more Se at 5.09 Å]. Cs2 has 9 Se at 3.66 to 4.10 Å. Cd has 4 Se (1 at 2.63, 1 at 2.64 and 2 at 2.65 Å) [CdSe₄ tetrahedron, angles 96 to 119°]. Sn1, Sn2 and Sn3 have 4 Se at 2.49 to 2.60 Å [SnSe₄ tetrahedron, angles 97 to 118°]. Se1 and Se6 have 2 Sn at 2.57 to 2.60 Å (83 to 99° apart) and 3 Cs at 3.66 to 4.35 Å. Se2 has 2 Sn at 2.55 and 2.60 Å (97° apart) and 3 Cs (1 at 3.85, 1 at 3.94 and 1 at 4.49 Å). Se3 and Se7 have 1 Sn at 2.49 to 2.51 Å, 1 Cd at 2.64 to 2.65 Å (Sn–Se–Cd 95 to 98°) and 2 Cs at 3.62 to 3.76 Å. Se4 has 1 Sn at 2.50 Å, 1 Cd at 2.65 Å (Sn–Se–Cd 96°) and 3 Cs (1 at 3.81, 1 at 4.00 and 1 at 4.15 Å). Se5 has 1 Sn at 2.50 Å, 1 Cd at 2.63 Å (Sn–Se–Cd 105°) and 1 Cs at 3.73 Å. Se8 has 2 Sn at 2.57 and 2.58 Å (83° apart) and 2 Cs at 3.89 and 4.15 Å. The shortest Sn–Sn distance is 3.43 Å and Cd–Sn 3.79 Å.", "Formation energy: −0.634 eV per atom, from bcc Cs (space group Im-3m), hcp Cd (space group P6_3/mmc), white Sn (space group I4_1/amd; PBEsol puts this form 26 meV per atom lower than grey Sn) and trigonal Se (space group P3_121).", "Magnetism: no moments survive from a start with parallel spins.", "Band gap (PBEsol): 1.07 eV, direct, at Γ."]}, "run_times": {"this_calculation": ["The learned potential PET-MAD, first guess at the structure, which DFT may not use (56 atoms): 19 s on 4 vCPUs (AMD EPYC).", "PBEsol single point, 2 runs (56 atoms): 66 s (6 k-points, spin-polarised) and 99 s (24 k-points) on 16 vCPUs.", "PBEsol relaxation (56 atoms, 6 k-points, 8 steps): 2.6 min on 16 vCPUs (Intel Xeon).", "PBEsol single point with band energies, 3 runs (56 atoms, 6 k-points): from 44 s (bands at 8 k-points) to 1.7 min (bands at 27 k-points) on 16 vCPUs (AMD EPYC), summing to 3.2 min.", "Together these used 2.3 vCPU-hours."]}}